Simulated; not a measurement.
{"formula": "RbI", "space_group": "Fm-3m", "property": "the optical frequencies, with the atoms that move in each", "method": {"name": "lattice dynamics at Γ, starting from the crystal as relaxed in LAK", "program": "VASP 6.6.1", "run_in": "LAK", "as_run": ["VASP calculated the vibrations at Γ from displacements in LAK, for the relaxed crystal."], "in_general": "The harmonic frequencies at the zone centre of the primitive cell are calculated in the ground state's own method and magnetic order, for a metal or an insulator. They leave out the longitudinal shift, anharmonicity and the rest of the zone, so they can't show that a crystal is stable. Against 15 or more crystals' measurements, r²SCAN's and HSE06's highest frequency was typically 2 or 3% off, more if soft. Our DFT code gives the force constants, or VASP the forces on displaced atoms, from which our own scripts take them. The scripts impose the crystal's symmetry and the acoustic sum rule, and find the modes."}, "notes": ["VASP calculated the vibrations at Γ from displacements in LAK, for the relaxed crystal."], "values": {"lowest_optical_vibration_at_Γ_in_cm⁻¹": 82, "highest_vibration_at_Γ_without_the_longitudinal_shift_in_cm⁻¹": 82}, "structure": {"cell": {"a": 7.35}, "sites": [["Rb", "4a", 0, 0, 0], ["I", "4b", 0.5, 0.5, 0.5]], "relaxed_in": "LAK", "starting_structure": "a measured one from the Crystallography Open Database"}, "notes_on_the_results": {"notes": ["Optical vibrations at Γ in cm⁻¹: 82 (×3). Its kinetic energy is 60% Rb and 40% I. In a polar crystal these are the transverse frequencies.", "Each element's frequency in cm⁻¹, if one of its atoms moved in every primitive cell, all in step, with the other atoms held, as a root mean square over sites and directions: Rb 64 and I 52. The root mean square of all the frequencies at Γ, with the three acoustic ones as zero, is 58 cm⁻¹."]}, "run_times": {"this_calculation": ["VASP, LAK forces in one displaced cell for Γ phonons, 2 runs (2 atoms, 5×5×5 k-mesh): 25 to 27 s each on 16 vCPUs (AMD EPYC)."]}}